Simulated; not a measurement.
{"film": "amorphous In–Ga oxide (In:Ga = 1:5)", "defect": "one N in place of an O", "series": "N atoms in place of O in amorphous In–Ga oxide (In:Ga = 1:5), from site to site", "method": "Plane-wave PAW DFT in our DFT code, at the one k-point (¼, ¼, ¼) and at the film's own fixed lattice. r²SCAN found the structures, with the middle of a smooth cutoff at 330 eV in the searches and then at 540 eV. HSE06, DD-PBE0 and HISS are single points at those structures, at 510 eV. DD-PBE0 has 1/ε∞ = 0.298 of exact exchange, by the film's calculated ε∞, and HISS is a double range-separated hybrid. An even number of electrons was relaxed without spin, and then tested for a lower magnetic state in r²SCAN, but not in the hybrids. \"HSE06, relaxed\" is no single point, but has each structure converged again in HSE06. At each charge DFT relaxed starting structures about the site. Where a first round of those gave a form of the wanted sort, with an even number of electrons, a learned potential proposed more. The lowest form of that sort was taken, which needn't be the lowest in the cell. Where hops were searched, it then settled, step by step, into any lower minimum that it reaches with its charge kept, either over less than 0.2 eV or, if that minimum is no hop away, by a way no higher than its lowest hop. The film wasn't annealed about it. At −1 it's the ion N³⁻ at the chosen O's site, or within 2.5 Å of it. At 0 that N has one hole, and at +1 it's bonded to a neighbouring O, wherever the two then lie. A lone N with two holes, or one that is bonded to several O, wasn't searched. A single hole counts as trapped if two atoms have at least 0.45 of its spin in r²SCAN, by Hirshfeld's moments. r²SCAN tends to spread a hole, and to distort the film too little about it. It may find none where a hybrid would, and the hybrids' single points may bind one too weakly. That, or a missed form, would make the correlation energy U too low. A formation energy has the Fermi level at the same method's conduction edge, counts N from ½N₂ and O from ½O₂ at rest, and has Kumagai and Oba's correction for a charge's images. A level (q/q′) is the Fermi level at which those charges' lowest forms tie. Unless they say otherwise, levels are counted from the same method's conduction edge in the perfect cell, with its atoms at rest, so a positive one is in the band. The valence edge is that cell's highest filled level, and a level under it means that the holes would rather be in the band. Two charges' forms may lie at different places, and what is calculated from both then includes the energy of that move. The edges are from a 2×2×2 mesh through Γ. Electrons that spread over more than a quarter of the atoms are the band's, and give no value. Atoms' charges and spins, lengths and harmonic wavenumbers are r²SCAN's, the last with all but the defect's own atoms held. A free energy adds the ideal gases, those atoms' modes and an O₂'s spin states, less the chosen O's three modes for each O of the film that those atoms include or replace, and no other change in the film's vibrations or edges. To see whether the glass itself had relaxed, each of r²SCAN's forms was undone and relaxed, which can miss a gain. A form one hop away wasn't, and may include one. It's the end of a hop that was recorded, and others may end lower. In, Ga and Zn count as bonded to O, F or N within 2.65, 2.35 and 2.5 Å, and to Cl within 0.35 more. Two anions are bonded within 2.1 Å, or 2.3 with Cl. A metal's count of O leaves out an added O₂. Its bond to O is broken or made if it passes that length by 0.15 Å on both sides. Coordinates are in Å from the middle of the defect's anions, or from the O that has most of a lone hole, as are a form's distances to the chosen site and to other forms. The film's change leaves out any atom that is added or taken out, with its bonds.", "film's_making": "The film is modelled by 8 cubic, periodic and stoichiometric cells of 180 atoms, with no surface and no hydrogen of their own. A learned potential cooled each from a melt, at 10 K/ps from 1,900 to 700 K, at no pressure. r²SCAN relaxed the cells to zero pressure, though a cube keeps a shear stress of about 1 GPa, and aged them: it put a vacancy (neutral, and +2) or a proton at each O, or a hydride beside each metal atom, relaxed, undid that and relaxed again, and kept any form that was over 0.04 eV lower with no O–O or metal–metal bond. A wider search can still find lower ones. A sputtered or ALD film isn't made so, and its structure may differ.", "known_errors": "At 30 sites of ten such defects in three compositions, r²SCAN's search was repeated with up to twice the starts and other random shakes. Of their 55 forms, 51 kept their energy within 0.05 eV. The other four differed by 0.3 to 0.5 eV (20 to 35% of r²SCAN's mean gap), two each way, so a search can miss a lower form. In cells four times as large, relaxed again in r²SCAN at the lower cutoff and with no new search, 55 formation energies moved by 0.13 eV, and 39 levels by 0.12 (root mean squares; both about 9% of that gap). Those of charged added O, of two holes and of two trapped electrons moved by up to 0.5. At the same structures, 16 r²SCAN levels differed in VASP by 0.04 eV, and 47 formation energies by 0.08 (root mean squares; 3 and 6% of that gap). From each method's conduction edge, 27 two-electron levels of added O, and of N, F or Cl in an O's place, lay on average 0.60 eV higher in r²SCAN than in the RPA with G₀W₀'s edge, and 0.42 higher in HSE06 (20 and 14% of G₀W₀'s gap). DD-PBE0's and HISS's differed from the RPA's by 2 and 4% of it (root mean squares).", "lab_check": "No energy or level of this defect in an amorphous film was compared with a measurement, so those and their trends with composition are unchecked. In crystals, the enthalpies of making Zn₃N₂, GaN and InN from their metals' oxides and N₂, with O₂ given off, were compared with measured ones, at 298 K and with r²SCAN's harmonic modes. HSE06's were 8% too low (0.39 eV for each N; a root mean square), which misses our bar of 0.2 eV, DD-PBE0's 8%, r²SCAN's 6% and HISS's 3%. HSE06's changes between metals were off by 22% of the measured changes, within our bar of 50%. In crystalline ZnO, the (0/−1) level's depth under the conduction edge was compared with a measured optical threshold. HSE06's was 45% too shallow (0.95 eV), which misses our bar of 0.3 eV, r²SCAN's 72%, DD-PBE0's 30% and HISS's 27%, though a threshold can overstate a level's depth. There HSE06 puts most of the neutral form's hole on N, as is observed. The level's change between oxides is unchecked. HSE06's gap of amorphous InGaZnO₄ is 21% under measured ones, and DD-PBE0's and HISS's are 8 to 9% over.", "cell": {"atoms": "In12 Ga60 O108", "side_Å": 12.94, "film's_density_g/cm³": 5.5}, "site": "cell 7, site 85 (InGa2), an O that was chosen at random, apart from its cell's others", "that_O_in_the_perfect_film": {"its_metals_(and_how_many_O_each_has)": "Ga at 1.87 Å (5 O), Ga at 1.94 Å (4 O), In at 2.16 Å (6 O)", "Bader_charge_e": -1.3, "electron's_potential_energy_over_the_mean_at_O_eV": -0.28, "atoms_within_3.5_Å_of_it_xyz": "O 0.00 0.00 0.00; Ga -1.81 0.48 0.11; Ga 1.59 0.11 -1.10; In 0.80 1.33 1.50; O 2.50 0.68 0.40; O -1.65 1.63 -1.66; O -1.59 2.16 1.08; O -1.64 -2.36 0.87; Ga 0.03 -3.03 0.33; O -0.71 -2.73 -1.39; O -2.95 -0.49 -1.01; O 1.44 1.46 -2.43; O 0.84 3.07 0.29; O -0.28 0.53 3.21; O 1.84 -2.70 0.31; O -2.99 -0.12 1.59; O 2.46 -1.24 -2.03"}, "cell's_gap_eV": {"r²SCAN": 2.04, "HSE06": 3.14, "DD-PBE0": 4.32, "HISS": 4.13, "HSE06, relaxed": 3.17}, "calculated_static_permittivity_in_the_correction": 11.8, "charges": [{"charge": "+1", "starting_structures": "33, of which 2 shared their charge with a band, or had no bond to hold it", "it_is": "N bonded to an O", "bonds": ["O–N at 1.496 Å"], "its_anions": [{"atom": "O", "its_metals_(and_how_many_O_each_has)": "Ga at 1.91 Å (4 O), In at 2.25 Å (6 O)", "Bader_charge_e": -0.89}, {"atom": "N", "its_metals_(and_how_many_O_each_has)": "Ga at 1.89 Å (3 O), Ga at 2.02 Å (3 O), In at 2.31 Å (5 O)", "Bader_charge_e": -0.91}], "from_the_chosen_site_Å": 1.34, "film's_change": {"furthest_move": "O by 1.33 Å", "move_over_0.5_Å": "2 O and 2 Ga", "bonds_broken": "1 In–O and 4 Ga–O", "bonds_made": "1 In–O and 2 Ga–O"}, "atoms_within_3.5_Å_xyz": "O -0.37 0.50 -0.41; N 0.38 -0.50 0.41; Ga -1.21 -1.26 1.10; Ga 0.39 1.11 -2.05; Ga 2.24 -0.71 -0.33; In 1.23 0.56 2.28; In -0.79 2.56 0.41; O -0.85 1.38 2.21; O 2.14 0.62 -1.65; O -2.44 -1.55 -0.25; O 1.43 2.32 1.12; O 2.98 -0.20 1.29; O -0.06 2.84 -1.63; O -0.17 0.16 -3.49", "its_own_atoms'_wavenumbers_cm⁻¹": [843, 719, 522, 418, 348, 296], "highest_filled_Kohn–Sham_level,_where_it's_over_the_valence_edge_and_lies_at_the_defect,_from_the_conduction_edge_eV": {"DD-PBE0": -4.17, "HISS": -3.94, "HSE06, relaxed": -2.97}, "formation_energy_eV": {"r²SCAN": 5.71, "HSE06": 5.77, "DD-PBE0": 6.25, "HISS": 6.15, "HSE06, relaxed": 5.8}, "of_which_the_images'_correction_in_r²SCAN_eV": 0.07, "to_add_for_a_free_energy_eV": {"against": "1 bar of N₂ and 0.2 bar of O₂", "100 °C": -0.04}}, {"charge": "0", "starting_structures": "8, of which 1 shared their charge with a band, or had no bond to hold it and 2 trapped their charge on other atoms", "its_anions": [{"atom": "N", "its_metals_(and_how_many_O_each_has)": "Ga at 1.92 Å (4 O), Ga at 1.98 Å (3 O), In at 2.18 Å (4 O)", "Bader_charge_e": -1.14, "spin": 0.8}], "atoms_with_at_least_0.1_of_the_hole's_spin": [{"atom": "N", "its_metals_(and_how_many_O_each_has)": "Ga at 1.92 Å (4 O), Ga at 1.98 Å (3 O), In at 2.18 Å (4 O)", "Bader_charge_e": -1.14, "spin": 0.8, "is_the_defect's_own_atom": true}], "from_the_chosen_site_Å": 0.09, "film's_change": {"furthest_move": "O by 0.12 Å"}, "atoms_within_3.5_Å_xyz": "N 0.00 0.00 0.00; Ga -1.86 0.41 0.21; Ga 1.65 0.05 -1.10; In 0.90 1.23 1.56; O 2.59 0.61 0.41; O -1.62 1.57 -1.63; O -1.69 2.13 1.09; O -1.59 -2.39 0.91; O 0.87 2.98 0.35; Ga 0.04 -3.13 0.34; O 1.48 1.42 -2.40; O -0.70 -2.80 -1.36; O -3.00 -0.54 -0.95; O 1.84 -2.74 0.33; O -0.27 0.49 3.27; O -3.00 -0.20 1.68; O 2.53 -1.29 -2.01", "formation_energy_eV": {"r²SCAN": 4.46, "HSE06": 4.53, "DD-PBE0": 4.53, "HISS": 4.58, "HSE06, relaxed": 4.52}}, {"charge": "−1", "starting_structures": "20", "it_is": "a nitride ion", "its_anions": [{"atom": "N", "its_metals_(and_how_many_O_each_has)": "Ga at 1.92 Å (4 O), Ga at 1.98 Å (3 O), Ga at 1.99 Å (4 O), In at 2.16 Å (4 O)", "Bader_charge_e": -1.6}], "from_the_chosen_site_Å": 0.19, "film's_change": {"furthest_move": "Ga by 0.88 Å", "move_over_0.5_Å": "1 Ga", "bonds_broken": "2 Ga–O"}, "atoms_within_3.5_Å_xyz": "N 0.00 0.00 0.00; Ga -1.82 0.60 0.02; Ga 1.53 0.30 -1.21; Ga 0.04 -1.96 0.31; In 0.81 1.44 1.39; O 2.53 0.88 0.25; O -0.71 -2.34 -1.49; O -1.79 -2.17 0.73; O -1.69 1.78 -1.78; O -1.69 2.34 0.94; O 1.86 -2.43 0.19; O -3.06 -0.32 -1.10; O -0.36 0.74 3.16; O 0.84 3.22 0.20; O 1.40 1.66 -2.54; O 0.32 -2.41 2.30; O -3.05 0.08 1.52; O 2.46 -1.02 -2.16", "its_own_atoms'_wavenumbers_cm⁻¹": [684, 608, 464], "highest_filled_Kohn–Sham_level,_where_it's_over_the_valence_edge_and_lies_at_the_defect,_from_the_conduction_edge_eV": {"HISS": -3.86}, "formation_energy_eV": {"r²SCAN": 3.18, "HSE06": 2.89, "DD-PBE0": 2.41, "HISS": 2.6, "HSE06, relaxed": 2.86}, "of_which_the_images'_correction_in_r²SCAN_eV": 0.14, "to_add_for_a_free_energy_eV": {"against": "1 bar of N₂ and 0.2 bar of O₂", "100 °C": -0.04}}], "between_the_charges'_forms_in_r²SCAN_Å": {"+1 and 0": 1.3, "+1 and −1": 1.5, "0 and −1": 0.3}, "levels_from_the_conduction_edge_eV": {"(+1/−1)": {"r²SCAN": -1.27, "HSE06": -1.44, "DD-PBE0": -1.92, "HISS": -1.77, "HSE06, relaxed": -1.47}, "(+1/0)": {"r²SCAN": -1.25, "HSE06": -1.24, "DD-PBE0": -1.72, "HISS": -1.57, "HSE06, relaxed": -1.27}, "(0/−1)": {"r²SCAN": -1.28, "HSE06": -1.63, "DD-PBE0": -2.12, "HISS": -1.98, "HSE06, relaxed": -1.67}}, "those_levels_over_the_valence_edge_eV": {"(+1/−1)": {"r²SCAN": 0.78, "HSE06": 1.7, "DD-PBE0": 2.4, "HISS": 2.35, "HSE06, relaxed": 1.7}, "(+1/0)": {"r²SCAN": 0.79, "HSE06": 1.89, "DD-PBE0": 2.6, "HISS": 2.56, "HSE06, relaxed": 1.89}, "(0/−1)": {"r²SCAN": 0.76, "HSE06": 1.5, "DD-PBE0": 2.21, "HISS": 2.15, "HSE06, relaxed": 1.5}}, "correlation_energy_U,_the_second_electron's_level_less_the_first's_eV": {"r²SCAN": -0.03, "HSE06": -0.39, "DD-PBE0": -0.39, "HISS": -0.42, "HSE06, relaxed": -0.4}, "stablest_of_these_charges_at_the_conduction_edge,_before_any_hop": {"r²SCAN": "−1", "HSE06": "−1", "DD-PBE0": "−1", "HISS": "−1", "HSE06, relaxed": "−1"}, "those_methods_agree_on_it": true, "formation_energy_of_this_site's_bare_vacancy,_before_any_settling_elsewhere,_by_charge_eV": {"+2": {"r²SCAN": 4.61, "HSE06": 4.83, "DD-PBE0": 5.85, "HISS": 5.85, "HSE06, relaxed": 4.89}, "0": {"r²SCAN": 4.18, "HSE06": 3.93, "DD-PBE0": 3.97, "HISS": 4.2, "HSE06, relaxed": 3.93}}, "energy_of_filling_it_from_½N₂,_with_electrons_at_the_conduction_edge_eV": {"from charge 0 to −1": {"r²SCAN": -1.0, "HSE06": -1.04, "DD-PBE0": -1.56, "HISS": -1.6, "HSE06, relaxed": -1.07}, "from charge +2 to −1": {"r²SCAN": -1.43, "HSE06": -1.94, "DD-PBE0": -3.44, "HISS": -3.25, "HSE06, relaxed": -2.04}}, "notes": ["At charge +1, the film doesn't go back once the defect is undone, but in r²SCAN stays 0.18 eV over where it began."], "note_on_the_runs": "A run of rough relaxations has up to four, with the time of all and the steps of the longest.", "run_times": ["rough r²SCAN relaxations of a search, in our DFT code, 32 runs (180 atoms): 91 to 1,593 s each on 4 vCPUs (AMD EPYC, Intel Xeon).", "relaxations with a learned potential, and not DFT, 2 runs (180 atoms): 6 to 7 s each on one shared H100.", "r²SCAN relaxation and single point, in our DFT code, 4 runs (180 atoms): 214 to 460 s each on 8 vCPUs (AMD EPYC).", "single points in HSE06, DD-PBE0, HISS, with the search for lower states, in our DFT code, 3 runs (180 atoms): 41 to 103 s each on one H100.", "HSE06 relaxation and single point, in our DFT code, 3 runs (180 atoms): 25 to 47 s each on one H100.", "r²SCAN force constants by finite differences, in our DFT code, 3 runs (180 atoms): 276 to 450 s each on 8 vCPUs (AMD EPYC, Intel Xeon).", "the molecule N₂ in each method, with its modes, in our DFT code (2 atoms): 297 s on 8 vCPUs (AMD EPYC).", "the molecule O₂ in each method, in our DFT code (2 atoms): 52 s on one H200.", "rough r²SCAN relaxations of a search, in our DFT code (180 atoms): 9 s on one H200.", "r²SCAN relaxation and single point, in our DFT code (180 atoms): 15 s on one H200.", "single points in HSE06, DD-PBE0, HISS, with the search for lower states, in our DFT code (180 atoms): 36 s on one H200.", "HSE06 relaxation and single point, in our DFT code (180 atoms): 20 s on one H200.", "single points in r²SCAN, HSE06, DD-PBE0, HISS, with the search for lower states, in our DFT code (180 atoms): 120 s on one H200.", "single points in HSE06, with the search for lower states, in our DFT code (180 atoms): 35 s on one H200."]}